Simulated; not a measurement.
{"title": "Co-reactant's ligand exchange, on amorphous SiO₂ with 4.1 OH per nm²: first Zr(NMe₂)₄ binds at O–H and loses NMe₂ as HNMe₂; then the grafted group loses NMe₂ as HNMe₂ to another O–H; and in this step H₂O replaces the grafted group's NMe₂ with OH, releasing HNMe₂", "sort": "co-reactant's ligand exchange", "process": "Steps of this sort occur in a co-reactant's half-cycle of atomic layer deposition. These molecules and this surface are one of many combinations that were calculated for comparison, and need not be a working process.", "equation": "(O)₂Zr(NMe₂)₂* + H₂O → (O)₂Zr(NMe₂)(OH)* + HNMe₂", "notation": "A star marks what is bound to the surface. The atoms before a grafted atom count the surface's hydrogens that its ligands have taken, and it may be bonded to more. NMe₂ is dimethylamido.", "surface": "amorphous SiO₂ with 4.1 OH per nm², carrying the product of O–H* + Zr(NMe₂)₄ → O–Zr(NMe₂)₃* + HNMe₂, and then of O–H* + O–Zr(NMe₂)₃* → (O)₂Zr(NMe₂)₂* + HNMe₂. Its Zr atom is bonded to two O and one OH of the face's own", "molecules": ["Zr(NMe₂)₄, tetrakis(dimethylamido)zirconium (TDMAZ)", "H₂O, water", "HNMe₂, dimethylamine"], "series": [{"series": "on several surfaces: first Zr(NMe₂)₄ binds at X–H and loses NMe₂ as HNMe₂; then the grafted group loses NMe₂ as HNMe₂ to another X–H; and in this step H₂O replaces the grafted group's NMe₂ with OH, releasing HNMe₂", "what_changes": "the surface", "here": "amorphous SiO₂ with 4.1 OH per nm²"}, {"series": "on amorphous SiO₂ with 4.1 OH per nm²: first M(NMe₂)₄ binds at O–H and loses NMe₂ as HNMe₂; then the grafted group loses NMe₂ as HNMe₂ to another O–H; and in this step H₂O replaces the grafted group's NMe₂ with OH, releasing HNMe₂", "what_changes": "the central atom M", "here": "Zr"}, {"series": "on amorphous SiO₂ with 4.1 OH per nm²: first ZrL₄ binds at O–H and loses L as HL; then the grafted group loses L as HL to another O–H; and in this step H₂O replaces the grafted group's L with OH, releasing HL", "what_changes": "the ligand L", "here": "NMe₂"}, {"series": "on amorphous SiO₂ with 4.1 OH per nm²: first a precursor of Zr binds at O–H and loses NMe₂ as HNMe₂; then the grafted group loses NMe₂ as HNMe₂ to another O–H; and in this step H₂O replaces the grafted group's NMe₂ with OH, releasing HNMe₂", "what_changes": "the rest of the precursor", "here": "Zr(NMe₂)₄"}], "method": {"slab": "The slab was cut from a glass that the learned potential PET-MAD-S 1.6 quenched from the melt, and that r²SCAN+rVV10 relaxed to zero stress. Its lower part is held, and the cut bonds there are capped with H or OH. That potential chose which silanols to condense, and annealed the top, and r²SCAN+rVV10 then chose among several forms. This is one patch of 1.5 nm² of one glass, whose sites differ from each other and from other patches'. It has strained small rings, and hollows about 5 Å deep. The first exchange was kept to silanols with another Si's within 3.2 Å, so that a second is in reach. For this record DFT relaxed all but the 34 held atoms of the slab's 118 (ZrSi₂₉C₄H₂₂N₂O₆₀), in a periodic cell of 12.05 by 12.04 Å at 91° (1.45 nm²) that is 27.5 Å high. Any DFT that went into making the slab beforehand, as for its lattice constants, was done in our DFT code, another plane-wave PAW code.", "dft": "Plane-wave PAW DFT in VASP 6.6.1, with a cutoff of 500 eV, the Γ point alone, Gaussian smearing of 0.01 eV and a dipole correction. Each gas is one molecule in a box, at the same cutoff. The PAW datasets are VASP's C_GW_new, H_GW, N_GW_new, O_GW_new, Si and Zr_sv_GW, whose projectors are applied in real space on slabs. Structures were converged on r²SCAN+rVV10's own forces, to 0.03 eV/Å unless a doubt says otherwise, by our optimiser, in which a learned potential only chooses the next point. Each energy is then a single point from a fresh start, with its total moment held at a whole number. Where a closed shell on a slab had orbitals that polarise easily, or a narrow gap, a start with opposed moments was tried too, and a triplet if that won, if the gap was narrow or, in r²SCAN+rVV10, if one atom had filled and empty levels close together. A molecule with a small gap was tried at other total moments. Other methods began from r²SCAN+rVV10's moments, and on a slab kept an open shell's total. The lowest state is given, and that search can miss a lower one. The values in HSE06-D3(BJ), rev-vdW-DF2 and RPBE are such single points on r²SCAN+rVV10's structures, and not those methods' own minima or saddles. RPBE has no dispersion term, so can put a state that dispersion binds, as it does a large adsorbed molecule, far too high. Short launches in RPBE start each run, seed its spins, and print the charges of r²SCAN+rVV10's orbitals, which they then hold still. Their energies and forces, of which VASP can warn, aren't used.", "search": "Paths were searched with the potential PET-MAD (PET-MAD-S 1.6, learned from r²SCAN without spin), with D3(BJ) added. From 6 choices of reacting atoms it relaxed 214 poses with the bonds half made, tried to climb from 32 of them to saddles, and drove the bonds from 20 other starts, and found 46 paths, repeats included. The choices were of these sorts: at the grafted Zr, with the molecule's hydrogen going straight to the NMe₂; at the grafted Zr, with the molecule's proton passed on by an OH bonded to one Si; at the grafted Zr, with the molecule's proton passed on by an OH bonded to one Si and one Zr. A second learned potential made 166 further searches for saddles and relaxed 200 poses of the adsorbed gas. 5 of the lowest paths were then tried in DFT. The record gives one that runs downhill from the gas if there is one, and otherwise the lowest, preferring those without side reactions. Each saddle has a negative curvature in DFT, and was followed down on both sides. A lower path, or another reaction altogether, may exist. Any barrier between the gas and the path's start wasn't searched for in DFT.", "clusters": "A value “on a cluster” is the slab's in HSE06-D3(BJ), plus the named method's less HSE06-D3(BJ)'s on C2H18N2O6Si2Zr, which is cut from each structure around the reacting atoms, with H on its 8 cut bonds. A gas is its own cluster. Those runs are PySCF's, all-electron and scalar-relativistic (X2C), with density fitting and no counterpoise correction. The functionals are in x2c-TZVPPall with added diffuse functions, and the VV10 and rVV10 terms are evaluated on densities that were converged without them. Whatever the cluster leaves out, such as most of a molecule's binding by dispersion, stays the hybrid's. As a test of the cut, the change from r²SCAN+rVV10 to HSE06-D3(BJ) in the barrier differs by 0.02 eV between cluster and slab, or 7% of that value. In six other cases, ωB97M-V's values on a cluster lay a mean 0.07 eV (6%) from its values on the whole slab in our DFT code, mostly binding more, and 0.19 eV (25%) for one adsorption.", "zero_point_terms": "They are harmonic, from the vibrations of 14 atoms at and around the reacting bonds, with all the others held. Each is for r²SCAN+rVV10's own states, and needn't suit a method whose value is between others. None is given for a value whose free molecule isn't wholly among those atoms. DFT's are from central differences of 0.03 Å, which soften the turning of an X–H, so that a free H₂'s or HF's reads up to about 200i cm⁻¹. "}, "known_errors": ["This sort of step missed our check against measurements. Against 4 measured apparent activation energies, of silanes with silica's OH and of water with Al–CH₃, with zero-point terms added, r²SCAN+rVV10 was off by 0.27 eV on average (31% of their mean size), and too low in 2. On the same structures the error was 0.26 eV (30%) in HSE06-D3(BJ), 0.28 eV (33%) in rev-vdW-DF2, 0.48 eV (56%) in RPBE. Of 5 differences over 0.3 eV between those cases, r²SCAN+rVV10 had the right sign in 3, and was off by 0.45 eV (55%) on average. One reference was measured in supercritical CO₂, and one is our slope through two measured rates. No barrier of a metal precursor, or on a nitride, was checked. As a rough test of energies, one molecule's ligand exchanges in r²SCAN+rVV10 released this share of a whole cycle's measured heat, which includes the film's condensation: 72% for Al₂O₃. These checks, and any counts of repeated searches, are from calculations in our DFT code, another code. On our DFT code's structures for 81 cases, VASP's barriers and energies differed from that code's by a mean 0.016 eV in r²SCAN+rVV10 (1.4% of their mean size), by 0.009 eV or less in HSE06-D3(BJ) and RPBE (under 1%), and by 0.031 eV in rev-vdW-DF2 (3%). In the 38 quickest of 64 cases that were repeated whole, r²SCAN+rVV10's values differed by a median 0.013 eV (1%). But three of those searches ended with another path or site, and had values up to fourfold, or 1.5 eV, apart.", "In 97 random steps of this kind, searched with one potential, a second search with twice the tries found a path more than 0.1 eV lower, or one with no barrier, in 16, where barriers averaged 0.9 eV. Three slower ones hadn't ended, and neither search can find a mechanism that wasn't among its routes.", "In our DFT code, a finer k-mesh moved barriers and reaction energies by under 0.01 eV on average (under 1%), and by 0.17 eV at most.", "Energies are electronic ones, extrapolated to no smearing, with no zero-point, thermal or entropy terms and no spin–orbit coupling. They hold for this slab and coverage, and the slab's size wasn't varied for this case."], "doubts": ["Some of these results are doubtful; see the notes after them."], "reacting_bonds": {"site_and_mechanism": "at the grafted Zr, with the molecule's proton passed on by an OH bonded to one Si", "bonds_to_form": ["Zr100–O119", "H120–O92", "H93–N102"], "bonds_to_break": ["O119–H120", "O92–H93"], "bonds_free_to_break_or_stay": ["Zr100–N102"]}, "outcome": "One saddle was found on the path. The path's largest rise is from the path's end to the products apart.", "values": [{"quantity": "barrier", "definition": "The energy of the saddle less that of the adsorbed complex. The path itself starts 0.26 eV above the latter, and no barrier between those two was calculated.", "eV": {"r²SCAN+rVV10": 0.27, "HSE06-D3(BJ)": 0.38, "rev-vdW-DF2": 0.33, "RPBE": 0.77, "ωB97M-V on a cluster": 0.32}, "agreement": "The slab's 3 methods with dispersion span 0.11 eV, or 41% of r²SCAN+rVV10's value.", "zero_point_term_to_add_eV": {"r²SCAN+rVV10": -0.03}}, {"quantity": "saddle's energy from the gas", "definition": "The energy of the saddle less that of the reactants apart. It's negative where the saddle lies below the gas's level.", "eV": {"r²SCAN+rVV10": -0.55, "HSE06-D3(BJ)": -0.38, "rev-vdW-DF2": -0.4, "RPBE": 0.32, "ωB97M-V on a cluster": -0.45}, "agreement": "The slab's 3 methods with dispersion agree on the sign, and span 0.17 eV, or 31% of r²SCAN+rVV10's value. RPBE, without dispersion, has the opposite sign to r²SCAN+rVV10.", "zero_point_term_to_add_eV": {"r²SCAN+rVV10": 0.09}}, {"quantity": "reverse barrier", "definition": "The energy of the saddle less that of the path's end.", "eV": {"r²SCAN+rVV10": 1.11, "HSE06-D3(BJ)": 1.27, "rev-vdW-DF2": 1.17, "RPBE": 1.72, "ωB97M-V on a cluster": 1.26}, "agreement": "The slab's 3 methods with dispersion span 0.16 eV, or 14% of r²SCAN+rVV10's value.", "zero_point_term_to_add_eV": {"r²SCAN+rVV10": -0.05}}, {"quantity": "largest rise", "definition": "Each method's own largest rise from one state to a later one, between the reactants and the products, among the states that it calculated. In r²SCAN+rVV10 it's from the path's end to the products apart.", "eV": {"r²SCAN+rVV10": 1.15, "HSE06-D3(BJ)": 1.13, "rev-vdW-DF2": 1.07, "RPBE": 0.77, "ωB97M-V on a cluster": 1.14}, "agreement": "The slab's 3 methods with dispersion span 0.08 eV, or 7% of r²SCAN+rVV10's value."}, {"quantity": "adsorption energy", "definition": "The energy of the adsorbed complex less that of the reactants apart. It's negative where the gas binds. The value includes a change of the surface's own, in which O97–Zr100 parted. Only places near the reacting sites were searched.", "eV": {"r²SCAN+rVV10": -0.82, "HSE06-D3(BJ)": -0.76, "rev-vdW-DF2": -0.73, "RPBE": -0.45, "ωB97M-V on a cluster": -0.77}, "agreement": "The slab's 3 methods with dispersion agree on the sign, and span 0.09 eV, or 11% of r²SCAN+rVV10's value. RPBE, without dispersion, has the same sign as r²SCAN+rVV10.", "zero_point_term_to_add_eV": {"r²SCAN+rVV10": 0.12}}, {"quantity": "reaction energy", "definition": "The energy of the products apart less that of the reactants apart. It's negative where the step releases energy. The surface after was relaxed from this path's end, and may not be in its lowest form.", "eV": {"r²SCAN+rVV10": -0.51, "HSE06-D3(BJ)": -0.52, "rev-vdW-DF2": -0.49, "RPBE": -0.87, "ωB97M-V on a cluster": -0.57}, "agreement": "The slab's 3 methods with dispersion agree on the sign, and span 0.03 eV, or 6% of r²SCAN+rVV10's value. RPBE, without dispersion, has the same sign as r²SCAN+rVV10."}, {"quantity": "reaction energy to the lowest product found", "definition": "The same equation's energy, to the lowest product of a separate search over sites and conformers, which a learned potential proposed and DFT relaxed. No path to that product was calculated. This case's series take this value. Its route or site, before it relaxed: at the grafted Zr, with the molecule's hydrogen going straight to the NMe₂. In it Zr100 is bonded to O99, O119, N111, O96 and O97; O119 is bonded to H121 and Zr100.", "eV": {"r²SCAN+rVV10": -0.61, "HSE06-D3(BJ)": -0.6, "rev-vdW-DF2": -0.59, "RPBE": -0.95}, "agreement": "The slab's 3 methods with dispersion agree on the sign, and span 0.02 eV, or 3% of r²SCAN+rVV10's value. RPBE, without dispersion, has the same sign as r²SCAN+rVV10."}, {"quantity": "reaction energy before anything leaves", "definition": "The energy of the path's end less that of the reactants apart.", "eV": {"r²SCAN+rVV10": -1.66, "HSE06-D3(BJ)": -1.65, "rev-vdW-DF2": -1.57, "RPBE": -1.4, "ωB97M-V on a cluster": -1.71}, "agreement": "The slab's 3 methods with dispersion agree on the sign, and span 0.09 eV, or 5% of r²SCAN+rVV10's value. RPBE, without dispersion, has the same sign as r²SCAN+rVV10.", "zero_point_term_to_add_eV": {"r²SCAN+rVV10": 0.14}}, {"quantity": "desorption energy of what leaves", "definition": "The energy of the products apart less that of the path's end. It includes the surface's relaxation afterwards, and no barrier to it was searched for.", "eV": {"r²SCAN+rVV10": 1.15, "HSE06-D3(BJ)": 1.13, "rev-vdW-DF2": 1.07, "RPBE": 0.52, "ωB97M-V on a cluster": 1.14}, "agreement": "The slab's 3 methods with dispersion agree on the sign, and span 0.08 eV, or 7% of r²SCAN+rVV10's value. RPBE, without dispersion, has the same sign as r²SCAN+rVV10."}], "rate_constants": {"about": "log₁₀ of rates in s⁻¹ over one saddle at one site, by harmonic transition-state theory. Each takes its method's energies, and r²SCAN+rVV10's quantum vibrations of the atoms that the zero-point terms cover, with those under 50 cm⁻¹ raised to that. The spread is that of the methods with dispersion. It isn't the whole error, since tunnelling, other paths, anharmonic motion and the other atoms' entropy are left out. None is given where a barrier is too low for the theory, or from a molecule that the method binds by under 3kT. They haven't been checked against measurements, and aren't rates of growth or etching.", "tables": [{"of": "From the gas over the saddle. It's for a free site and an ideal gas at 1 Torr, and holds while adsorbed molecules mostly desorb again. None is given where they would mostly fill the site.", "rates": [{"celsius": 300, "log10_per_second": {"r²SCAN+rVV10": null, "HSE06-D3(BJ)": 4.8, "rev-vdW-DF2": 5.0, "RPBE": -1.4, "ωB97M-V on a cluster": null}}, {"celsius": 400, "log10_per_second": {"r²SCAN+rVV10": null, "HSE06-D3(BJ)": 4.4, "rev-vdW-DF2": 4.5, "RPBE": -0.8, "ωB97M-V on a cluster": 4.9}}]}, {"of": "From the adsorbed complex over the saddle. The molecule can desorb instead, so this doesn't rank gases by how readily they react. Another stretch of the step rises by more than this barrier, so the whole step can be slower.", "rates": [{"celsius": 100, "log10_per_second": {"r²SCAN+rVV10": 9.4, "HSE06-D3(BJ)": 7.9, "rev-vdW-DF2": 8.6, "RPBE": 2.7, "ωB97M-V on a cluster": 8.7}, "spread_in_decades": 1.5}, {"celsius": 200, "log10_per_second": {"r²SCAN+rVV10": 10.1, "HSE06-D3(BJ)": 9.0, "rev-vdW-DF2": 9.5, "RPBE": 4.8, "ωB97M-V on a cluster": 9.6}, "spread_in_decades": 1.1}, {"celsius": 300, "log10_per_second": {"r²SCAN+rVV10": 10.6, "HSE06-D3(BJ)": 9.6, "rev-vdW-DF2": 10.1, "RPBE": 6.2, "ωB97M-V on a cluster": 10.1}, "spread_in_decades": 1.0}, {"celsius": 400, "log10_per_second": {"r²SCAN+rVV10": 10.9, "HSE06-D3(BJ)": 10.1, "rev-vdW-DF2": 10.5, "RPBE": 7.2, "ωB97M-V on a cluster": 10.5}, "spread_in_decades": 0.8}]}, {"of": "Backwards from the path's end over the saddle. The molecule can desorb instead, so this doesn't rank gases by how readily they react.", "rates": [{"celsius": 100, "log10_per_second": {"r²SCAN+rVV10": -1.8, "HSE06-D3(BJ)": -4.0, "rev-vdW-DF2": -2.6, "RPBE": -10.0, "ωB97M-V on a cluster": -3.9}, "spread_in_decades": 2.2}, {"celsius": 200, "log10_per_second": {"r²SCAN+rVV10": 1.3, "HSE06-D3(BJ)": -0.5, "rev-vdW-DF2": 0.6, "RPBE": -5.2, "ωB97M-V on a cluster": -0.4}, "spread_in_decades": 1.8}, {"celsius": 300, "log10_per_second": {"r²SCAN+rVV10": 3.3, "HSE06-D3(BJ)": 1.8, "rev-vdW-DF2": 2.7, "RPBE": -2.1, "ωB97M-V on a cluster": 1.9}, "spread_in_decades": 1.5}, {"celsius": 400, "log10_per_second": {"r²SCAN+rVV10": 4.7, "HSE06-D3(BJ)": 3.4, "rev-vdW-DF2": 4.2, "RPBE": 0.1, "ωB97M-V on a cluster": 3.5}, "spread_in_decades": 1.3}]}]}, "notes": ["HSE06-D3(BJ)'s exact exchange is on VASP's coarser grid (PRECFOCK = Fast). "], "states": {"about": "All of these are r²SCAN+rVV10's, unless a key names another method. An atom's number is its place in the cell, and a bonded neighbour is any atom within about 1.3 times the sum of the covalent radii, which at a saddle can be a mere contact. Energies count from the surface before the step, with any arriving gas far away. An imaginary wavenumber is from DFT's curvature along a direction that the optimiser's model gave, so its size is roughly a lower limit. Stiff vibrations are the harmonic ones above 1300 cm⁻¹, of the atoms around the reacting bonds alone. A slab's gap and edges are those of the whole thin slab at its k-points, surface states and underside included, so they aren't the material's own. Where a molecule has no bound empty level, its LUMO is a state of its box. The dipole is the whole cell's, and is positive where its positive end is on top. Bader's charges are from VASP's smooth valence density, in basins that critic2 found, and in tests lay up to 0.23 e from those of our DFT code (about 6% of Si's, and 10% of H's). ", "in_order": [{"state": "the surface before the step", "is": "a minimum", "lengths_Å": {"H93–N102": 1.79, "O92–H93": 0.99, "Zr100–N102": 2.09}, "stiff_vibrations_per_cm": [3154], "bonded_neighbours_Å": {"O92": "H93 0.99, Si71 1.60", "H93": "O92 0.99", "Zr100": "O99 2.01, O96 2.06, O97 2.57, N111 2.02, N102 2.09, C103 2.83", "N102": "C101 1.46, C103 1.47, Zr100 2.09"}, "bader_charges_e": {"O92": -1.49, "H93": 0.65, "Zr100": 2.48, "N102": -1.3}, "gap_eV": {"r²SCAN+rVV10": 4.23, "HSE06-D3(BJ)": 5.06}, "band_edges_from_the_vacuum_eV": {"r²SCAN+rVV10": {"highest_filled": -5.49, "lowest_empty": -1.26}, "HSE06-D3(BJ)": {"highest_filled": -6.12, "lowest_empty": -1.06}}, "dipole_e_Å": 0.06}, {"state": "the arriving gas", "is": "a molecule of H₂O", "lengths_Å": {"O119–H120": 0.96}, "stiff_vibrations_per_cm": [1629, 3778, 3882], "bonded_neighbours_Å": {"O119": "H120 0.96, H121 0.96", "H120": "O119 0.96"}, "bader_charges_e": {"O119": -1.25, "H120": 0.62}, "homo_lumo_gap_eV": {"r²SCAN+rVV10": 7.19, "HSE06-D3(BJ)": 7.95}}, {"state": "the adsorbed complex", "is": "a minimum off the path, the lowest that was found with the gas whole, which may lie at another site", "energy_eV": -0.82, "lengths_Å": {"O119–H120": 0.96, "O119–Zr100": 2.37, "H121–O97": 1.76}, "stiff_vibrations_per_cm": [1626, 3139, 3406, 3794], "bonded_neighbours_Å": {"O97": "H98 1.00, Si74 1.62", "Zr100": "O99 2.00, O96 2.08, O119 2.37, N111 2.03, N102 2.09, C103 2.85", "O119": "H120 0.96, H121 0.98, Zr100 2.37", "H120": "O119 0.96", "H121": "O119 0.98"}, "bader_charges_e": {"O97": -1.51, "Zr100": 2.51, "O119": -1.32, "H120": 0.64, "H121": 0.71, "sum over the atoms from the gas": 0.03}, "gap_eV": {"r²SCAN+rVV10": 4.19, "HSE06-D3(BJ)": 5.11}, "dipole_e_Å": 0.25, "other_bonds_since_the_reactants": "O97–Zr100 parted"}, {"state": "the path's start", "is": "a minimum", "energy_eV": -0.56, "lengths_Å": {"Zr100–O119": 2.36, "H120–O92": 2.45, "H93–N102": 1.65, "O119–H120": 0.97, "O92–H93": 1.02, "Zr100–N102": 2.12}}, {"state": "the saddle", "is": "a saddle", "energy_eV": -0.55, "lengths_Å": {"Zr100–O119": 2.38, "H120–O92": 2.15, "H93–N102": 1.63, "O119–H120": 0.97, "O92–H93": 1.03, "Zr100–N102": 2.13}, "angles_deg": {"H120–O119–Zr100": 131, "N102–Zr100–O119": 80, "O119–H120–O92": 125, "H93–O92–H120": 77, "O92–H93–N102": 173, "Zr100–N102–H93": 106}, "stiff_vibrations_per_cm": [1604, 2521, 3654, 3725], "bonded_neighbours_Å": {"O92": "H93 1.03, Si71 1.60", "H93": "O92 1.03", "Zr100": "N111 2.03, N102 2.13, O99 2.03, O96 2.07, O119 2.38, O97 2.62, C103 2.85", "N102": "C101 1.46, C103 1.46, Zr100 2.13", "O119": "H120 0.97, H121 0.97, Zr100 2.38", "H120": "O119 0.97"}, "bader_charges_e": {"O92": -1.5, "H93": 0.65, "Zr100": 2.53, "N102": -1.3, "O119": -1.35, "H120": 0.69}, "gap_eV": {"r²SCAN+rVV10": 3.75, "HSE06-D3(BJ)": 4.56}, "dipole_e_Å": -0.28}, {"state": "the path's end", "is": "a minimum", "energy_eV": -1.66, "lengths_Å": {"Zr100–O119": 2.01, "H120–O92": 0.98, "H93–N102": 1.02, "O119–H120": 1.82, "O92–H93": 4.86, "Zr100–N102": 2.42}, "stiff_vibrations_per_cm": [1476, 3386, 3451, 3799], "bonded_neighbours_Å": {"O92": "H120 0.98, Si71 1.61", "H93": "N102 1.02", "Zr100": "O119 2.01, O99 2.01, O96 2.07, N111 2.02, N102 2.42", "N102": "H93 1.02, C103 1.47, C101 1.47, Zr100 2.42", "O119": "H121 0.96, Zr100 2.01", "H120": "O92 0.98"}, "bader_charges_e": {"O92": -1.48, "H93": 0.48, "Zr100": 2.56, "N102": -1.24, "O119": -1.3, "H120": 0.67}, "gap_eV": {"r²SCAN+rVV10": 4.29, "HSE06-D3(BJ)": 5.18}, "dipole_e_Å": 0.5, "other_bonds_since_the_reactants": "O97–Zr100 parted"}, {"state": "the surface after the step", "is": "a minimum", "lengths_Å": {"Zr100–O119": 2.02, "H120–O92": 0.99, "O119–H120": 1.66}, "stiff_vibrations_per_cm": [3257, 3801], "bonded_neighbours_Å": {"O92": "H120 0.99, Si71 1.60", "Zr100": "O99 1.98, O119 2.02, O96 2.04, O97 2.54, N111 2.01", "O119": "H121 0.96, Zr100 2.02", "H120": "O92 0.99"}, "bader_charges_e": {"O92": -1.51, "Zr100": 2.56, "O119": -1.31, "H120": 0.69}, "gap_eV": {"r²SCAN+rVV10": 4.17, "HSE06-D3(BJ)": 5.16}, "band_edges_from_the_vacuum_eV": {"r²SCAN+rVV10": {"highest_filled": -5.7, "lowest_empty": -1.53}, "HSE06-D3(BJ)": {"highest_filled": -6.34, "lowest_empty": -1.18}}, "dipole_e_Å": 0.07}, {"state": "the leaving gas", "is": "a molecule of C₂H₇N", "lengths_Å": {"H93–N102": 1.01}, "stiff_vibrations_per_cm": [1474, 3485], "bonded_neighbours_Å": {"H93": "N102 1.01", "N102": "H93 1.01, C103 1.45, C101 1.45"}, "bader_charges_e": {"H93": 0.4, "N102": -1.14}, "homo_lumo_gap_eV": {"r²SCAN+rVV10": 5.12, "HSE06-D3(BJ)": 5.6}}]}, "structures": {"about": "Positions in Å of the reacting groups and the atoms that hold them, with the vacuum along +z. The slab is periodic in its plane, so two bonded atoms may be printed a cell apart. The minima and saddles are r²SCAN+rVV10's.", "the path's start": "Si71 10.38 0.49 14.45; O92 11.26 0.71 15.76; H93 10.96 1.44 16.40; O96 8.49 5.13 15.56; O97 7.88 2.81 16.04; O99 11.20 5.79 16.27; Zr100 9.93 4.28 16.79; C101 9.77 1.35 18.32; N102 10.48 2.42 17.64; C103 11.79 2.69 18.21; H104 9.67 1.55 19.40; H105 8.76 1.24 17.91; H106 10.29 0.39 18.22; H107 12.22 3.61 17.80; H108 12.52 1.89 17.98; H109 11.75 2.81 19.31; N111 9.34 5.10 18.55; O119 11.38 3.57 15.06; H120 11.34 2.80 14.47; H121 11.68 4.32 14.52", "the saddle": "Si71 10.38 0.50 14.44; O92 11.27 0.74 15.74; H93 10.93 1.43 16.43; O96 8.51 5.10 15.53; O97 7.87 2.80 16.05; O99 11.18 5.76 16.26; Zr100 9.93 4.25 16.78; C101 9.71 1.31 18.31; N102 10.44 2.38 17.65; C103 11.74 2.63 18.28; H104 9.58 1.50 19.38; H105 8.72 1.20 17.86; H106 10.24 0.35 18.22; H107 12.18 3.58 17.90; H108 12.48 1.85 18.05; H109 11.66 2.73 19.37; N111 9.30 5.07 18.53; O119 11.56 3.50 15.22; H120 11.69 2.64 14.81; H121 11.86 4.18 14.60", "the path's end": "Si71 10.29 0.68 14.49; O92 11.11 0.81 15.87; H93 7.52 3.32 17.97; O96 8.37 5.21 15.75; O97 7.37 2.86 16.05; O99 11.21 5.35 15.80; Zr100 9.83 4.77 17.15; C101 6.92 5.16 18.60; N102 7.93 4.10 18.49; C103 8.35 3.62 19.82; H104 7.36 6.02 19.10; H105 6.60 5.47 17.60; H106 6.05 4.83 19.18; H107 9.05 2.80 19.70; H108 7.49 3.29 20.41; H109 8.84 4.44 20.35; N111 10.22 6.19 18.53; O119 10.64 2.98 17.56; H120 10.85 1.54 16.46; H121 11.58 2.91 17.77"}, "notes_on_the_results": {"doubts": ["One of the potential's lowest adsorbed complexes reacted as DFT relaxed it, by this step or another, so there may be a way with no barrier, or a deeper well before the saddle."]}, "run_times": ["search for the lowest product with the learned potential PET-MAD and D3(BJ), 3 runs (121 to 138 atoms): 630 to 949 s each on 16 vCPUs (AMD EPYC).", "first guesses at the step's saddles with the learned potential PET-MAD and D3(BJ), 3 runs (121 to 138 atoms): 635 to 1,044 s each on 16 vCPUs (AMD EPYC, Intel Xeon).", "relaxations with a learned potential, and not DFT, 4 runs (111 to 128 atoms): 22 to 86 s each on one shared H100.", "checks of the proposed structures with the learned potential PET-MAD and D3(BJ), 4 runs (121 to 138 atoms): 82 to 493 s each on 8 vCPUs (AMD EPYC).", "search for the step's paths with the learned potential PET-MAD and D3(BJ) (121 atoms): 5,762 s on 16 vCPUs (AMD EPYC).", "searches for saddles and their ends with a learned potential, and not DFT, 3 runs (121 atoms): 12 to 262 s each on one shared H100.", "single points of a molecule or a capped cluster in HSE06-D3(BJ), ωB97M-V, r²SCAN+rVV10, in a triple-zeta basis, in PySCF, 5 runs (21 to 31 atoms): 246 to 445 s each on 16 vCPUs (AMD EPYC).", "single points of a molecule or a capped cluster in HSE06-D3(BJ), ωB97M-V, r²SCAN+rVV10, in a triple-zeta basis, in PySCF, 2 runs (3 to 10 atoms): 15 to 38 s each on 8 vCPUs (AMD EPYC)."]}